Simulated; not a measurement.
{"material": "amorphous SiO₂/largely crystalline HfO₂ with an oxide layer of La, at 3.6×10¹⁴ cations/cm²", "family": "thinner and thicker dipole layers between amorphous silica and largely crystalline hafnia", "design": {"dopant": "La", "codopant": null, "share": 50, "cations": 4}, "added_cations_1e14_per_cm2": {"La": 3.63}, "method": "Learned potentials made this structure. NEP89 quenched the two films, and PET-MAD relaxed them, and then, with every mass set to 25 u, melted the middle of the stack at 5000 K, held it at 3200 K for 4.5 ps, cooled it to 1400 K in 9 ps and then to 100 K, and relaxed it. r²SCAN at 500 eV (PAW, Γ point, dipole correction) then relaxed it for up to 12 steps, towards 0.12 eV/Å. Atoms tagged 0 stayed where the potentials put them, and those tagged 2 moved as one body. The undoped stacks' and crystalline oxides' values were calculated beforehand in the DFT code, with the same PAW files. A threshold shift is the vacuum step of a blank, which is the same stack with a layer of HfO₂, less this stack's. The blank's layer has as many cations as this one. What HSE06 adds to the blank is taken from a blank with eight. No cell was tested for whether bonds still join the silica to the hafnia.", "check_against_measurements": "At this dose the method failed its check. With La, Al and Y, mean shifts from the blank were 0.165 V off, where predicting no shift gives 0.166, though the three came out in the measured order. From the stack with no layer, which wasn't the check's zero, they were 0.05 V off. The measured values were interpolated or scaled from other doses, and the other elements and quantities are unchecked at this one. Measured with La alone, in other stacks: −55 mV for each 10¹⁴/cm² (Suarez-Segovia et al., IEEE Electron Device Letters), and −0.35 V from a cap of unknown dose (Sato et al., VLSI Symposium 2008).", "limits": "There is no silicon channel, gate metal or fixed charge, and the layer was put at the interface by hand. The potentials have no explicit long-range electrostatics. PET-MAD's energies favour large dipoles more than r²SCAN's do, so it probably exaggerates differences between layers. The slab's free faces can set its gap. The melt's height is fixed by an assumed volume for each oxide, which the added thickness mostly repeats.", "note": "This is one small glass. Its step scatters from glass to glass by 0.6 to 1.2 V, depending on the layer, so only the mean of many is a prediction. A state's shares are as the DFT code divides it among the atoms, and another division would give other shares.", "zero_of_the_shifts": "The blank only adds HfO₂ to HfO₂, which should shift nothing, yet its vacuum step lies 0.21 ± 0.05 V from that of the stack with no layer, for an unknown cause. So the zero of these shifts is unsure by about that much, and those from the blank were mostly more negative than the measured ones.", "threshold_shift_of_all_cells_V": {"mean": -0.358, "standard_error": 0.069, "cells": 128, "mean_from_the_stack_with_no_layer": -0.145}, "r2SCAN": {"vacuum_step_hafnia_less_silica_eV": -1.717, "slab_gap_eV": 1.241, "highest_filled_state_shares": {"O": 0.94, "Si": 0.06, "Hf": 0.0, "La": 0.0}, "lowest_empty_state_shares": {"O": 0.37, "Si": 0.0, "Hf": 0.6, "La": 0.02}, "threshold_shift_V": 0.343, "largest_force_left_eV_per_angstrom": 0.064, "dopants": {"La": {"effective_coordination_number": 5.05, "oxygen_bond_angstrom": 2.442, "share_of_its_oxygens_on_Si": 0.65, "share_of_its_oxygens_on_Hf": 0.6}}, "Si_O_Si_bridges": 39, "oxygens_on_one_Si": 18, "O_O_bonds": 0}, "structure_from_the_learned_potentials": {"cell_angstrom": [10.5, 10.5, 28.0], "elements": "O O O O Si O Si O O O O O Si O O Si Si Si O Si Si O O O Si O Si O O Si O O O Si O O O O O Si Si O O Si O O O O O Si Si O O O O O O Si Si O Si O O O Si Si O O Si O O Si O Hf Hf O O O O O O O O O O O O Hf O O Hf Hf O O O Hf Hf O O Hf O Hf Hf O Hf Hf Hf Hf O O Hf O Hf O O O O O O O O O O Hf O O O O Hf Hf Hf Hf O O O O Hf O Hf O O Hf O O O O La O La La O La O O", "tags": "0100111100100001010001101111000100100000111011001000101111110001101011012121122222111221122212221112111211211122221211112111212221121222222121111111111111", "positions_angstrom": [[7.958, 3.794, 7.655], [8.755, 6.639, 10.549], [5.118, 6.359, 5.355], [9.864, 5.05, 6.104], [2.052, 8.125, 9.863], [0.812, 2.925, 9.865], [3.128, 5.271, 10.609], [5.95, 8.642, 14.911], [9.252, 0.925, 7.806], [0.346, 1.408, 5.673], [4.688, 5.204, 11.195], [6.62, 9.999, 7.669], [1.799, 3.466, 8.617], [5.679, 4.941, 7.444], [5.818, 0.955, 5.496], [9.511, 6.747, 14.961], [1.825, 1.175, 6.351], [7.045, 9.818, 11.134], [1.164, 7.209, 6.562], [4.845, 2.131, 6.046], [5.746, 4.946, 5.811], [6.408, 3.713, 9.739], [5.53, 2.877, 12.078], [1.703, 10.051, 6.356], [0.325, 1.688, 10.805], [3.173, 3.845, 15.084], [9.258, 3.205, 15.824], [7.185, 4.908, 12.023], [5.318, 7.782, 7.684], [0.31, 5.913, 7.136], [3.46, 8.271, 6.01], [2.002, 5.083, 11.772], [8.858, 8.914, 8.835], [5.643, 9.071, 8.618], [2.463, 9.196, 10.99], [2.117, 8.838, 8.435], [7.311, 4.863, 5.346], [4.976, 3.59, 5.294], [1.847, 2.175, 7.639], [2.095, 8.552, 6.836], [9.535, 7.515, 9.449], [8.485, 9.432, 16.522], [7.856, 0.373, 10.183], [9.296, 1.217, 6.177], [9.439, 0.315, 14.471], [3.064, 4.071, 9.463], [4.357, 10.012, 8.936], [9.771, 6.56, 8.161], [0.494, 7.757, 10.158], [6.4, 3.652, 8.127], [5.002, 7.804, 6.084], [8.697, 2.614, 5.6], [10.184, 6.769, 16.479], [8.28, 0.032, 5.627], [10.376, 0.399, 9.977], [9.746, 8.277, 14.428], [2.949, 6.769, 9.974], [9.027, 0.008, 9.111], [5.067, 1.406, 12.483], [2.838, 9.807, 13.458], [6.719, 10.214, 6.031], [3.318, 1.574, 5.773], [5.481, 2.404, 7.556], [9.912, 2.407, 11.939], [9.685, 9.522, 15.412], [8.514, 4.124, 6.158], [1.309, 0.934, 11.994], [6.064, 8.851, 5.407], [5.98, 4.167, 11.229], [9.122, 4.52, 16.732], [1.253, 4.799, 7.868], [2.652, 10.401, 11.987], [6.274, 2.426, 20.882], [8.066, 9.51, 18.585], [7.739, 2.423, 22.274], [7.659, 0.968, 18.42], [2.392, 7.63, 15.616], [1.021, 5.926, 20.885], [1.022, 9.43, 20.882], [1.024, 2.429, 20.892], [8.997, 9.439, 20.684], [3.785, 7.68, 22.641], [10.338, 0.718, 18.976], [1.679, 1.286, 15.113], [7.89, 2.468, 15.481], [6.591, 4.171, 22.704], [3.748, 9.44, 20.685], [1.152, 0.74, 17.401], [6.159, 0.279, 12.13], [3.784, 4.178, 22.651], [5.161, 7.674, 21.175], [7.744, 5.923, 22.273], [2.189, 9.49, 18.175], [1.346, 7.678, 22.694], [9.0, 2.427, 20.692], [5.155, 0.676, 21.174], [0.255, 1.599, 13.79], [7.532, 3.646, 18.609], [10.386, 7.532, 18.919], [10.405, 0.679, 21.176], [10.12, 2.133, 16.824], [6.648, 7.519, 16.484], [4.24, 9.624, 18.365], [6.597, 7.674, 22.7], [4.139, 5.944, 18.493], [3.821, 8.72, 14.774], [7.744, 9.428, 22.271], [5.917, 2.51, 18.501], [10.186, 3.338, 14.482], [5.058, 0.74, 19.103], [2.494, 5.926, 22.271], [6.271, 9.425, 20.885], [2.492, 2.427, 22.279], [9.031, 4.178, 22.648], [2.722, 1.825, 17.515], [1.34, 0.676, 22.703], [7.733, 8.851, 12.206], [7.808, 7.267, 18.177], [4.753, 7.756, 19.064], [10.241, 4.199, 19.092], [9.031, 0.675, 22.649], [2.31, 6.23, 17.978], [4.896, 4.155, 19.009], [9.29, 5.866, 18.342], [6.588, 0.676, 22.7], [4.108, 10.047, 16.343], [3.782, 0.679, 22.647], [1.343, 4.18, 22.706], [10.409, 7.679, 21.172], [9.153, 2.532, 18.634], [1.299, 7.809, 17.388], [10.408, 4.175, 21.18], [10.254, 5.879, 13.828], [8.998, 5.929, 20.688], [9.036, 7.68, 22.641], [3.751, 5.924, 20.688], [2.493, 9.431, 22.269], [3.749, 2.431, 20.693], [5.156, 4.172, 21.179], [5.367, 2.186, 16.654], [6.272, 5.922, 20.889], [3.539, 2.069, 15.68], [5.143, 6.359, 16.776], [6.285, 9.281, 17.68], [4.195, 7.117, 13.566], [7.874, 6.61, 15.063], [6.453, 7.126, 12.791], [4.818, 1.336, 14.095], [9.664, 4.958, 11.754], [6.673, 0.576, 15.532], [0.507, 9.589, 16.323], [2.418, 5.66, 14.095], [3.75, 1.018, 11.639], [6.295, 8.741, 10.123]]}, "structure_after_r2SCAN": {"cell_angstrom": [10.5, 10.5, 28.0], "elements": "O O O O Si O Si O O O O O Si O O Si Si Si O Si Si O O O Si O Si O O Si O O O Si O O O O O Si Si O O Si O O O O O Si Si O O O O O O Si Si O Si O O O Si Si O O Si O O Si O Hf Hf O O O O O O O O O O O O Hf O O Hf Hf O O O Hf Hf O O Hf O Hf Hf O Hf Hf Hf Hf O O Hf O Hf O O O O O O O O O O Hf O O O O Hf Hf Hf Hf O O O O Hf O Hf O O Hf O O O O La O La La O La O O", "tags": "0100111100100001010001101111000100100000111011001000101111110001101011012121122222111221122212221112111211211122221211112111212221121222222121111111111111", "positions_angstrom": [[7.958, 3.794, 7.655], [8.676, 6.68, 10.531], [5.118, 6.359, 5.355], [9.864, 5.05, 6.104], [2.029, 8.108, 9.837], [0.754, 2.969, 9.809], [3.153, 5.277, 10.542], [5.965, 8.842, 14.649], [9.252, 0.925, 7.806], [0.346, 1.408, 5.673], [4.726, 5.272, 11.084], [6.62, 9.999, 7.669], [1.799, 3.466, 8.617], [5.679, 4.941, 7.444], [5.818, 0.955, 5.496], [9.532, 6.924, 14.693], [1.825, 1.175, 6.351], [7.064, 9.91, 11.063], [1.164, 7.209, 6.562], [4.845, 2.131, 6.046], [5.746, 4.946, 5.811], [6.444, 3.708, 9.726], [5.482, 2.949, 12.007], [1.703, 10.051, 6.356], [0.27, 1.706, 10.702], [3.203, 3.966, 14.896], [9.263, 3.433, 15.492], [7.186, 4.95, 11.976], [5.318, 7.782, 7.684], [0.31, 5.913, 7.136], [3.46, 8.271, 6.01], [2.043, 5.06, 11.707], [8.858, 8.914, 8.835], [5.643, 9.071, 8.618], [2.379, 9.189, 10.968], [2.117, 8.838, 8.435], [7.311, 4.863, 5.346], [4.976, 3.59, 5.294], [1.847, 2.175, 7.639], [2.095, 8.552, 6.836], [9.514, 7.517, 9.444], [8.443, 9.546, 16.214], [7.841, 0.457, 10.096], [9.296, 1.217, 6.177], [9.409, 0.473, 14.244], [3.081, 4.048, 9.438], [4.357, 10.012, 8.936], [9.771, 6.56, 8.161], [0.48, 7.696, 10.153], [6.4, 3.652, 8.127], [5.002, 7.804, 6.084], [8.697, 2.614, 5.6], [10.206, 6.969, 16.21], [8.28, 0.032, 5.627], [10.378, 0.369, 9.935], [9.805, 8.436, 14.144], [2.938, 6.763, 9.913], [9.018, 0.002, 9.082], [5.011, 1.463, 12.297], [2.819, 9.99, 13.312], [6.719, 10.214, 6.031], [3.318, 1.574, 5.773], [5.481, 2.404, 7.556], [9.811, 2.406, 11.796], [9.672, 9.659, 15.144], [8.514, 4.124, 6.158], [1.319, 1.052, 11.861], [6.064, 8.851, 5.407], [5.992, 4.216, 11.179], [9.124, 4.743, 16.396], [1.253, 4.799, 7.868], [2.633, 10.488, 11.814], [6.259, 2.642, 20.556], [8.05, 9.694, 18.277], [7.724, 2.64, 21.948], [7.662, 1.16, 18.07], [2.419, 7.834, 15.388], [1.006, 6.142, 20.559], [1.007, 9.647, 20.556], [1.009, 2.645, 20.566], [8.982, 9.655, 20.358], [3.77, 7.896, 22.315], [10.328, 0.941, 18.667], [1.672, 1.417, 14.955], [7.91, 2.707, 15.085], [6.576, 4.388, 22.378], [3.734, 9.656, 20.359], [1.169, 0.928, 17.111], [6.144, 0.357, 12.032], [3.769, 4.394, 22.325], [5.146, 7.89, 20.849], [7.729, 6.139, 21.947], [2.189, 9.685, 17.893], [1.332, 7.895, 22.368], [8.985, 2.643, 20.366], [5.14, 0.892, 20.848], [0.263, 1.726, 13.619], [7.539, 3.855, 18.278], [10.378, 7.751, 18.63], [10.39, 0.895, 20.85], [10.1, 2.341, 16.495], [6.661, 7.712, 16.174], [4.243, 9.834, 18.064], [6.582, 7.89, 22.374], [4.12, 6.142, 18.168], [3.862, 8.88, 14.531], [7.729, 9.644, 21.945], [5.927, 2.716, 18.188], [10.254, 3.528, 14.182], [5.073, 0.946, 18.792], [2.479, 6.142, 21.945], [6.256, 9.642, 20.559], [2.477, 2.644, 21.953], [9.016, 4.394, 22.322], [2.752, 1.979, 17.31], [1.325, 0.892, 22.377], [7.813, 9.011, 12.145], [7.804, 7.46, 17.89], [4.712, 7.951, 18.752], [10.23, 4.402, 18.768], [9.016, 0.892, 22.323], [2.288, 6.386, 17.675], [4.908, 4.368, 18.685], [9.295, 6.073, 18.021], [6.573, 0.892, 22.374], [4.101, 10.26, 16.076], [3.767, 0.895, 22.321], [1.328, 4.396, 22.38], [10.394, 7.895, 20.846], [9.149, 2.734, 18.304], [1.316, 8.013, 17.121], [10.393, 4.392, 20.854], [10.305, 6.027, 13.616], [8.983, 6.145, 20.362], [9.021, 7.896, 22.315], [3.736, 6.14, 20.362], [2.478, 9.647, 21.943], [3.734, 2.647, 20.367], [5.141, 4.389, 20.853], [5.421, 2.369, 16.346], [6.258, 6.138, 20.563], [3.567, 2.188, 15.47], [5.125, 6.581, 16.461], [6.276, 9.464, 17.396], [4.199, 7.277, 13.328], [7.903, 6.786, 14.785], [6.461, 7.235, 12.431], [4.738, 1.385, 13.896], [9.677, 4.955, 11.663], [6.732, 0.764, 15.194], [0.462, 9.759, 16.089], [2.449, 5.806, 13.954], [3.738, 1.075, 11.399], [6.35, 8.738, 10.125]]}, "run_times": ["melt and quench of 2 cells with the learned potential PET-MAD, 64 runs (154 atoms): 1,943 to 4,357 s each on 4 vCPUs (AMD EPYC, Intel Xeon).", "r²SCAN relaxation, 128 runs (154 atoms): 103 to 865 s each on 16 vCPUs (AMD EPYC, Intel Xeon).", "HSE06 single point, 4 runs (154 atoms): 361 to 417 s each on 16 vCPUs (AMD EPYC)."]}